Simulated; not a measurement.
{"formula": "Ca2ZrSnO6", "space_group": "R3", "property": "surface energy and band edges", "of": {"face": "(1 0 -1 4)", "terminations": ["half a plane of O, with 2 O at 0.54 Å and 2 Ca at 1.34 Å beneath it as cut", "half a plane of O, with 2 O at 1.11 Å and ZrSn at 1.26 Å beneath it as cut"]}, "method": {"name": "r²SCAN on a slab", "program": "dft"}, "notes": ["The cut leaves half of one plane on each side, and a face that ends in a whole plane can have very different values.", "The slab's two sides differ, so its energy and stress are their means, and any pair of numbers is in the order of the terminations.", "The slab is bare and stoichiometric. A learned potential (PET-OMat) chose its cut.", "The values leave out spin–orbit coupling.", "The remaining notes are on the crystal's structure and ground state.", "The gap in r²SCAN is typically 20 to 30% too narrow, by our tests."], "caution": "Some of these results are doubtful; see the notes after them.", "values": {"mean_surface_energy_J_per_m2": null, "ionisation_energy_eV": null, "electron_affinity_eV": null}, "structure": {"cell": {"a": 5.631, "c": 14.148}, "sites": [["Ca", "3a", 0, 0, 0], ["Ca", "3a", 0, 0, 0.4991], ["Zr", "3a", 0, 0, 0.2274], ["Sn", "3a", 0, 0, 0.7259], ["O", "9b", 0.0771, 0.344, 0.799], ["O", "9b", 0.0805, 0.732, 0.3002]], "relaxed_in": "r²SCAN", "starting_structure": "a calculated one from the Alexandria database", "slab": {"atoms": 120, "thickness_A": 17.2, "surface_cell": {"a": 8.03, "b": 11.26, "gamma": 90.0}}}, "ground_state": {"method": "r²SCAN", "program": "dft", "energy_above_hull_meV_per_atom": 21, "magnetic_order": "none"}, "notes_on_the_results": {"notes": ["As cut, the slab has an electric field inside, from a polar cut or from charge that passes between its sides, and it wasn't relaxed. Another termination of this face needn't have one. Such a field tilts a slab's levels, and makes its energy depend on its thickness. So its figures are unreliable, and none is given as a value.", "The cut breaks 8.8 Ca–O (2.33 to 2.51 Å), 4.4 Sn–O (2.04 to 2.10 Å) and 4.4 Zr–O (2.06 to 2.14 Å) bonds per nm², for the two new faces together.", "The remaining notes are on the crystal's structure and ground state.", "The crystal lies 21 meV per atom above another structure of this formula, one from our own calculations in space group P2_1/c."], "on_the_method": {"known_error": "None applies, since it gives no value."}}, "run_times": {"this_property": ["The learned potential PET-OMat, first guess at the structure, which DFT may not use (10 atoms): 7 s on 4 vCPUs (AMD EPYC).", "The learned potential PET-OMat, screening and relaxations of candidate slabs, 5 runs (at most 128 atoms): from 80 s (1 face) to 6.0 min (13 faces) on 16 vCPUs, summing to 13 min.", "r²SCAN single point, 26 runs: from 19 s (40 atoms, 6 k-points, cell with vacuum) to 15 min (100 atoms, 60 k-points, cell with vacuum) on 16 vCPUs, summing to 77 min.", "r²SCAN single point, 6 runs: from 12 s (10 atoms, 96 k-points) to 26 s (20 atoms, 54 k-points) on 4 vCPUs (Intel Xeon), summing to 95 s.", "r²SCAN relaxation in a fixed cell, 5 runs (cell with vacuum): from 32 s (40 atoms, 6 k-points, 7 steps) to 14 min (100 atoms, 28 k-points, 9 steps) on 16 vCPUs, summing to 20 min.", "HSE06 single point with band energies (10 atoms, 50 k-points, bands at 4 k-points): 15 s on 16 vCPUs (AMD EPYC).", "r²SCAN single point with band energies, 2 runs (10 atoms, bands at 1 k-point): 6 s (50 k-points) and 6 s (4×4×4 k-mesh) on 4 vCPUs (Intel Xeon).", "r²SCAN single point with band energies (60 atoms, 12 k-points, bands at 29 k-points, cell with vacuum): 1.9 min on 16 vCPUs (Intel Xeon).", "HSE06 single point, 2 runs (cell with vacuum): 89 s (40 atoms, 6 k-points) and 5.5 min (60 atoms, 12 k-points) on 16 vCPUs (Intel Xeon).", "Together these used 32 vCPU-hours.", "These runs were for 7 cuts of its faces together."]}}